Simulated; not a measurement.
{"step": "CO* → C* + O*", "face": "γ-TiAl(110)", "about": "Part of a network of reactions for the thermal atomic layer deposition of TiAl on itself. The slab was cut from the crystal at rev-vdW-DF2's lattice (a = 2.808, c = 4.064 Å), and is 8.4 Å thick, with its lowest 57% of atoms held and Al outermost. Its indices are those of the usual four-atom cell, whose a is √2 times that one. In rev-vdW-DF2 it had the lowest surface energy, by only 1 to 3%, of 8 endings of 5 low-index faces that aren't polar, each in its smallest cell, at chemical potentials midway between those of the film's equilibria with its two neighbouring solids. In rev-vdW-DF2's tests of this slab with Cl, CO and an adatom, a finer k-mesh than the energies' moved an energy of adsorption by up to 0.02 eV (1.3%), a wider cell (where the site was the same) by 0.02 eV (1.4%), and more held layers by 0.09 eV (6.0%), where the percentages are of those energies' mean size. The film is taken to be this form of the crystal, though it may grow in another, or be amorphous. The clean slab has no moment in rev-vdW-DF2, but r²SCAN+rVV10 has a magnetic state that is 5 meV an atom lower, which isn't used.", "method": "Plane-wave PAW DFT in our DFT code. rev-vdW-DF2 made the structures and vibrations, from starts that learned potentials proposed, and r²SCAN+rVV10, optB88-vdW and RPBE are single points on those structures. optB88-vdW is close kin to rev-vdW-DF2, so their agreement shows little, and RPBE has no dispersion, so it binds large fragments too weakly. A star marks what is adsorbed. Each fragment is alone in its cell on a clean face, where a film that grows is crowded and rough. Energies are electronic, with no zero-point energy unless they say so. The slab is Al48Ti36, with its lowest 48 atoms held, in a cell of 1.37 nm² by 22.5 Å, with a dipole correction. Its k-mesh is 2×2 shifted for structures and 3×3 for energies, which are extrapolated from a Gaussian smearing of 0.2 eV. Each energy had a search for lower electronic states. rev-vdW-DF2's also tested for a magnet, and the other methods have spin only where it found one. Wavenumbers are with the slab held still, so by the reduced mass the stretch of a bond to one of its atoms is too low, by up to about half where that atom is much the lighter. Reactants and products are each at their lowest found, and apart, from runs that aren't among those timed here. Free molecules and solids were relaxed in rev-vdW-DF2 too, in cells and meshes of their own, and each method has one cutoff for them and the slab. Atoms count as bonded within 1.22 times the sum of their covalent radii plus 0.1 Å, and hollows of different stacking aren't told apart.", "search": "The learned potential PET-MAD began 18 scans and 40 guesses with the bonds half made, and refined the lowest, which it also tried at 24 other places. Another learned potential climbed from 32 copies of the lowest tops. DFT tried 1 of the lowest paths, and a lower one may exist. Moves between sites and conformers are taken to be faster than the step. One calculator jumped between all these structures, which is the likely cause of any warning on its trajectory's energy.", "known_errors": ["Against 15 barriers of small molecules on Ru, Rh, Ir and NiAl, derived from measurements (three are those of functionals that match molecular beams, one of them RPBE), the mean absolute error was 0.41 eV (46% of the mean size) in rev-vdW-DF2, 0.50 (55%) in r²SCAN+rVV10, 0.35 (39%) in optB88-vdW and 0.16 (18%) in RPBE. On average rev-vdW-DF2 put the 7 from the gas 0.56 eV (77%) too low, the 5 splittings on the surface 0.29 eV (31%) too low and the 3 recombinations 0.28 eV (22%) too high. In rev-vdW-DF2, 29 differences between them of over 0.2 eV (0.87 on average) were 58% off, and 86% had the right sign. So rev-vdW-DF2 missed our pass mark (0.2 eV and 25%, with differences under 50% off and 85% right in sign). RPBE met it. Trends between faces are barely tested. No measured case had a halogen, a precursor or a large ligand, or was on Mo or a silicide.", "A random 162 steps were searched again on PET-MAD alone, about three times as hard and from another seed. In rev-vdW-DF2 its top was over 0.1 eV lower (about 14% of a typical barrier) in 24, and that much higher in 11. Only 10 of the lower ones were converged saddles that lead to the products, and those were at most 0.5 eV lower.", "As a test of the program alone, VASP made r²SCAN+rVV10 single points on the same structures for 1099 steps of smaller fragments without spin. Its barriers differed from our DFT code's by a mean 0.004 eV (0.6% of their mean size), and by at most 0.03."], "outcome": "The top is a saddle that was converged on DFT's forces, with a negative curvature along its mode. DFT relaxations from its two sides gave the structures before and after it. Those could stop at 0.05 eV/Å, so either may be a shelf and no true minimum.", "top_above_the_reactants_eV": {"rev-vdW-DF2": 0.35, "r²SCAN+rVV10": 0.38, "optB88-vdW": 0.29, "RPBE": 0.51, "range": "0.22 eV, 58% of their mean size (0.09 eV without RPBE)"}, "top_above_the_free_molecule_eV": {"rev-vdW-DF2": -1.25, "r²SCAN+rVV10": -1.32, "optB88-vdW": -1.29, "RPBE": -0.39, "range": "0.93 eV, 88% of their mean size (0.07 eV without RPBE)", "signs": "agree"}, "reaction_energy_eV": {"rev-vdW-DF2": -1.97, "r²SCAN+rVV10": -2.12, "optB88-vdW": -2.11, "RPBE": -1.67, "range": "0.45 eV, 23% of their mean size (0.15 eV without RPBE)", "signs": "agree"}, "rates": {"about": "By transition-state theory, at kT/h over the highest in free energy of the top and the two sides, with no tunnelling, diffusion or count of equivalent paths. Where two fragments meet, a constant is per site, and is to be multiplied by both coverages. The adsorbate's atoms vibrate harmonically on a rigid slab, with imaginary modes and those under 50 cm⁻¹ raised to that, which understates the entropy of what is loosely bound.", "°C": [200, 300, 400], "forward": {"rev-vdW-DF2_zero_point_change_to_the_top_eV": -0.05, "rev-vdW-DF2_prefactor_over_the_top_at_300_°C_per_s": "3.6e+12", "log10_rate_constant_per_s": {"rev-vdW-DF2": [9.3, 9.9, 10.3], "r²SCAN+rVV10": [9.0, 9.6, 10.1], "optB88-vdW": [9.9, 10.4, 10.8], "RPBE": [7.6, 8.5, 9.1], "range": [2.3, 1.9, 1.7], "range_without_RPBE": [0.9, 0.8, 0.7]}}, "backward": {"rev-vdW-DF2_zero_point_change_to_the_top_eV": -0.03, "rev-vdW-DF2_prefactor_over_the_top_at_300_°C_per_s": "9.0e+12", "log10_rate_constant_per_s": {"rev-vdW-DF2": [-11.5, -7.2, -4.2], "r²SCAN+rVV10": [-13.4, -8.7, -5.5], "optB88-vdW": [-12.2, -7.8, -4.7], "RPBE": [-9.9, -5.9, -3.1], "range": [3.5, 2.8, 2.4], "range_without_RPBE": [1.9, 1.5, 1.3]}}, "from_the_gas": {"about": "Of an ideal gas that is trapped at every collision, and then either leaves or takes this step, on 15 sites a nm².", "collisions_per_site_and_s_at_10_Pa": [15000.0, 14000.0, 13000.0], "log10_chance_per_collision": {"rev-vdW-DF2": [0.0, 0.0, 0.0], "r²SCAN+rVV10": [0.0, 0.0, 0.0], "optB88-vdW": [0.0, 0.0, 0.0], "RPBE": [-0.2, -0.6, -1.0], "range": [0.2, 0.6, 1.0], "range_without_RPBE": [0.0, 0.0, 0.0]}}}, "in_rev-vdW-DF2": {"apart": {"CO*": "C to 2 Al and 2 Ti; O to 1 Al", "C*": "C to 2 Al and 2 Ti", "O*": "O to 2 Al and 2 Ti"}, "along_the_path": {"before": {"eV_against_the_top_on_the_structures_mesh": -0.34, "parting_C1–O2_Å": 1.34, "bonded": "C to 2 Al and 2 Ti; O to 1 Al"}, "top": {"eV_against_the_top_on_the_structures_mesh": 0.0, "parting_C1–O2_Å": 1.74, "bonded": "C to 2 Al and 2 Ti; O to 2 Al and 1 Ti"}, "after": {"eV_against_the_top_on_the_structures_mesh": -2.11, "parting_C1–O2_Å": 3.13, "bonded": "C to 2 Al and 2 Ti; O to 2 Al and 1 Ti"}}, "at_the_top": {"bonds_to_the_slab_Å": {"C1–Ti(s)": [2.02, 2.03], "C1–Al(s)": [2.04, 2.18], "O2–Al(s)": [1.83, 1.9], "O2–Ti(s)": [2.43]}, "own_bonds_Å": {"C1–O2": 1.74}, "bader_charge_e": -2.87, "bader_charges_e": {"C1": -1.48, "O2": -1.39}, "work_function_eV": {"clean": 4.29, "with_it": 4.26}, "d_band_centre_of_the_bonded_atoms_when_clean_eV": 1.13, "largest_move_of_a_slab_atom_Å": 0.24, "wavenumbers_cm-1": "430i 276 409 457 475 514", "structure_Å": "C1 0.00 0.00 0.12; O2 -1.17 -1.14 0.73; Ti(s) -0.06 1.50 -1.24; Ti(s) 0.03 -1.37 -1.37; Al(s) -2.17 0.25 0.09; Al(s) 2.04 0.03 0.12; Al(s) -1.92 -2.74 0.04"}}, "notes": ["No barrier was sought between the gas and its adsorbed state."], "run_times": ["a search for a fragment's poses with the learned potential PET-MAD (86 atoms): 202 s on 16 vCPUs (AMD EPYC).", "a search for a step's saddles with the learned potential PET-MAD (86 atoms): 359 s on 16 vCPUs (AMD EPYC).", "rev-vdW-DF2 search for a saddle and its ends in our DFT code, with the learned potential PET-MAD choosing the steps (86 atoms): 415 s on 16 vCPUs (AMD EPYC).", "rev-vdW-DF2 relaxation of a slab in our DFT code (84 atoms): 24 s on 16 vCPUs (AMD EPYC).", "rev-vdW-DF2 single point on a slab in our DFT code, with a search for lower electronic states, 3 runs (84 to 86 atoms): 16 to 748 s each on 16 vCPUs (AMD EPYC, Intel Xeon).", "r²SCAN+rVV10 single point on a slab in our DFT code, with a search for lower electronic states, 2 runs (84 to 86 atoms): 80 to 844 s each on 16 vCPUs (AMD EPYC, Intel Xeon).", "optB88-vdW single point on a slab in our DFT code, with a search for lower electronic states, 2 runs (84 to 86 atoms): 35 to 36 s each on 16 vCPUs (AMD EPYC).", "RPBE single point on a slab in our DFT code, with a search for lower electronic states, 2 runs (84 to 86 atoms): 23 to 35 s each on 16 vCPUs (AMD EPYC).", "searches for saddles and their ends with a learned potential, and not DFT (86 atoms): 25 s on one shared H100.", "rev-vdW-DF2 force constants of an adsorbate by finite differences in our DFT code (86 atoms): 170 s on 16 vCPUs (AMD EPYC)."]}